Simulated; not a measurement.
{"formula": "ZrGeTe4", "space_group": "Cmc2_1", "property": "point defect", "of": {"defect": "Ge vacancy"}, "method": {"name": "HSE06 supercell at one k-point, with the atoms held where r²SCAN+rVV10 left them after a search in PBEsol, and corrected for its size", "program": "VASP 6.6.1, with our DFT code for the band gap and the permittivities, our DFT code for the step to the valence-band top, and pydefect 0.10.1 for the correction", "known_error": "This sort of defect wasn't checked systematically, but donors' levels deeper than 0.1 eV were 0.3 eV from measured ones on average, and anion vacancies' 0.5 eV. Any check of this hybrid's levels against measurement, here or in the notes, used r²SCAN's step from the supercell's highest filled level to the valence-band top. None was repeated with the hybrid's own step, which is used here. That step is calculated in our DFT code, and is taken to be the same in VASP."}, "notes": ["Charges from +2 to −4 were calculated, in a supercell of 48 atoms whose images lie 10.1 Å apart. There, at one mean-value k-point, away from Γ, VASP relaxed 32 defect structures with PBEsol, and then, with r²SCAN+rVV10, the best at each charge that the defect held. A relaxation stops, often at its first step in the second functional, once it is predicted to gain under 4 meV more in the first or 8 meV in the second, and that gain is counted. One that runs out of steps may have up to 50 meV left. The size correction (after Kumagai and Oba) uses a static permittivity of 11 to 21 by axis."], "caution": "The crystal's structure or ground state is in some doubt; see the notes after the results.", "values": {"host_band_gap_eV": 0.75, "stable_charges": [0, -2], "further_charges_may_be_stable": true, "transition_levels": [{"charges": "0/-2", "above_valence_band_eV": 0.61, "below_conduction_band_eV": 0.14}]}, "structure": {"cell": {"a": 4.007, "b": 16.194, "c": 11.078}, "sites": [["Zr", "4a", 0, 0.1529, 0], ["Ge", "4a", 0, 0.2716, 0.1911], ["Te", "4a", 0, 0.1208, 0.7264], ["Te", "4a", 0, 0.2217, 0.4233], ["Te", "4a", 0, 0.3994, 0.6859], ["Te", "4a", 0, 0.4815, 0.4698]], "relaxed_in": "r²SCAN+rVV10", "starting_structure": "a measured one from the Crystallography Open Database"}, "ground_state": {"method": "r²SCAN+rVV10", "program": "our DFT code", "energy_above_hull_meV_per_atom": 0, "magnetic_order": "none"}, "notes_on_the_results": {"notes": ["VASP then ran HSE06 on five of the defect's structures and on the perfect cell, with the atoms held. Those are the states that were stable in r²SCAN or might become so, and the hybrid hasn't tested any other charge. The valence-band top is the perfect cell's highest level, moved by HSE06's own step from its k-point to the true top, and the gap of 0.7 eV is HSE06's by our DFT code. These values leave out spin–orbit coupling, which narrows the ground state's gap by 0.09 eV. The step from the perfect cell's highest filled level to the valence-band top is 0.35 eV, by two HSE06 runs in our DFT code on r²SCAN+rVV10's structures: the perfect supercell at its one k-point, and the crystal's own cell on a k-mesh. Having only one k-point shifts that level, usually downwards through the exact exchange, and counting the step from it cancels that error.", "A hybrid can put a charge's structures and spins in another order than r²SCAN+rVV10 does, and tends to favour bonds between anions. So any other one that r²SCAN+rVV10 had relaxed was to be repeated too, if by r²SCAN+rVV10's differences of energy it would come within 0.2 eV of being stable in HSE06, or within 0.8 eV where it has more such bonds than r²SCAN+rVV10's choice. That added three runs, at a charge of 0, −1 and −2, but none of them changes the stable states.", "As the Fermi level rises through the gap, the defect's charge goes from 0 to −2. (0/−2) lies 0.61 eV above the valence-band top and 0.14 eV below the conduction-band bottom. It takes more than one electron at once, but there the charge −1 lies 0.01 eV higher, so near that a negative U isn't shown. No positive state was found to be stable in the gap (though the crossing (+2/0) lies only 0.01 eV inside the valence band).", "Counting from the valence-band top, the study from r²SCAN+rVV10's energies, in the same gap, has (0/−1) at 0.49 eV; (−1/−2) at 0.59 eV.", "At a charge of −2, its 3 nearest Te (at first 2.69 Å away) move by up to 0.2 Å outwards, and its nearest Zr (at first 2.86 Å away) moves about 0.15 Å outwards, and 4 atoms have between them formed 2 Te–Te bonds of 3.07 to 3.11 Å. At a charge of 0, its 3 nearest Te (at first 2.69 Å away) move by up to 0.4 Å outwards and 0.5 Å inwards, and its nearest Zr (at first 2.86 Å away) moves about 0.25 Å outwards, and 4 atoms have between them formed 2 Te–Te bonds of 2.82 to 2.95 Å.", "At the higher charges, the vacancy's holes can bond the anions around it in many ways. So further starting structures brought those anions together, or moved one towards the empty site. The most promising new structures, if any, were also relaxed in r²SCAN+rVV10, and count where it finds them clearly lower. A still lower one isn't ruled out. That near the conduction-band bottom, and at so high a charge, (0/−2) may not lie in the gap at all, given the error of the correction for the cell's size.", "The remaining notes are on the crystal's structure and ground state.", "In r²SCAN+rVV10, a gap as narrow as this crystal's is often half the real one, or less."]}, "run_times": {"this_property": ["Our DFT code, r²SCAN single point, 2 runs (12 atoms): 9 s (24 k-points) and 18 s (120 k-points) on 4 vCPUs (AMD EPYC).", "Our DFT code, r²SCAN single point with band energies (12 atoms, 81 k-points, bands at 100 k-points): 24 s on 16 vCPUs (AMD EPYC).", "Our DFT code, r²SCAN single point with band energies (12 atoms, 81 k-points, bands at 18 k-points): 30 s on 4 vCPUs (AMD EPYC).", "Our DFT code, HSE06 single point with band energies (12 atoms, 81 k-points, bands at 4 k-points): 2.9 min on 32 vCPUs (AMD EPYC).", "Our DFT code, r²SCAN single point with band energies (12 atoms, 81 k-points, bands at 4 k-points): 23 s on 4 vCPUs (AMD EPYC).", "Our DFT code, r²SCAN DFPT Γ-point phonons, permittivity and Born charges with their ground state (12 atoms, 120 k-points, further k-points of its own for the field's response): 3.2 min on 16 vCPUs (AMD EPYC).", "pydefect, finite-size charge corrections, 36 runs: 2 to 3 s each on 4 vCPUs, summing to 77 s.", "Our DFT code, HSE06 single point of the perfect supercell for the step to the valence-band top (48 atoms, 1 k-point): 12 s on 16 vCPUs (Intel Xeon).", "Our DFT code, HSE06 single point with band edges for the step to the valence-band top (12 atoms, 63 k-points): 20 s on 16 vCPUs (Intel Xeon).", "Its runs, timed or not, include those on the perfect crystal, and the semilocal search for the defect's structures."]}}